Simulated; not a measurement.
{"formula": "SrZnHf2N4", "space_group": "Cmcm", "property": "elastic stiffness", "method": {"name": "r²SCAN, from the stresses under strains of about 1% with the atoms relaxed, at 0 K", "program": "dft", "known_error": "In our tests of r²SCAN on semiconductors and insulators without moments, the bulk modulus was typically 6% from the measured one (167 crystals), and the shear modulus 4%, mostly too high (57)."}, "notes": ["The constants are the independent ones, in Voigt's notation, with x along a and y in the plane of a and b.", "The first three moduli are a polycrystal's, as Hill's means of Reuss's and Voigt's bounds, and they give the sound speeds and the Debye temperature. The hydrostatic bulk modulus is a single crystal's, in the limit of zero pressure. The minimum conductivity is Cahill's estimate of what vibrations alone would carry in the same solid fully disordered, at high temperature, and isn't the crystal's.", "An elastically stable crystal can still have unstable vibrations.", "The values leave out spin–orbit coupling."], "values": {"bulk_modulus_GPa": 173, "shear_modulus_GPa": 108, "young_modulus_GPa": 269, "poisson_ratio": 0.24, "elastically_stable": true, "elastic_constants_GPa": {"C11": 394, "C12": 77.9, "C13": 80.0, "C22": 354, "C23": 86.7, "C33": 324, "C44": 96.3, "C55": 109, "C66": 75.6}, "density_g_per_cm3": 9.05, "hydrostatic_bulk_modulus_GPa": 173, "bulk_modulus_bounds_GPa": [173, 173], "shear_modulus_bounds_GPa": [105, 111], "universal_anisotropy_index": 0.29, "bulk_over_shear_modulus": 1.6, "young_moduli_along_x_y_z_GPa": [364, 322, 293], "linear_compressibilities_along_x_y_z_per_TPa": [1.72, 1.92, 2.15], "longitudinal_sound_speed_km_per_s": 5.92, "transverse_sound_speed_km_per_s": 3.46, "mean_sound_speed_km_per_s": 3.84, "debye_temperature_K": 486, "minimum_lattice_thermal_conductivity_W_per_m_K": 1.3}, "structure": {"cell": {"a": 3.307, "b": 11.067, "c": 11.354}, "sites": [["Sr", "4c", 0, 0.1017, 0.25], ["Zn", "4c", 0, 0.834, 0.25], ["Hf", "8f", 0, 0.3661, 0.0506], ["N", "4a", 0, 0, 0], ["N", "4c", 0, 0.4301, 0.25], ["N", "8f", 0, 0.2585, 0.6022]], "relaxed_in": "r²SCAN", "starting_structure": "a calculated one from the Alexandria database"}, "ground_state": {"method": "r²SCAN", "program": "dft", "energy_above_hull_meV_per_atom": 0, "magnetic_order": "none"}, "notes_on_the_results": {"notes": ["The remaining notes are on the crystal's structure and ground state.", "At its size, the gap in r²SCAN is typically 20 to 40% too narrow, by our tests, and can be under half the real one."]}, "run_times": {"this_property": ["r²SCAN relaxation in a fixed cell for the elastic constants, 7 runs (16 atoms, 324 k-points): from 12 s (1 step) to 76 s (5 steps) on 16 vCPUs, summing to 4.8 min.", "r²SCAN single point for the elastic constants (16 atoms, 324 k-points): 14 s on 16 vCPUs (Intel Xeon).", "Together these used 81 vCPU-minutes."]}}